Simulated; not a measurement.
{"property": "adsorption energy", "adsorbate": "GaEt3", "adsorbate_name": "triethylgallium", "adsorbate_formula": "C6H15Ga", "surface": "a free monolayer of MoS₂", "series": ["Adsorption of compounds of Ga on a free monolayer of MoS₂, changing the ligands", "Adsorption of GaEt3 on layered materials, changing the material"], "definition": "The energy of the slab with one adsorbate, less those of the relaxed clean slab and the free adsorbate, so that a negative one means binding. It has no zero-point, thermal or spin–orbit term.", "method": "Plane-wave PAW DFT, with a dipole correction and Gaussian smearing of 0.01 eV, extrapolated to none. r²SCAN+rVV10 relaxed the slabs at a cutoff of 570 eV with a shifted 2×2 mesh. rev-vdW-DF2, RPBE-D3, HSE06-D3 and ωB97M-V are self-consistent single points on those structures, at 510 eV (570 for ωB97M-V). D3 is the dftd3 library's, with zero damping for RPBE and Becke–Johnson damping for HSE06. The free adsorbate is in a box, at Γ, relaxed from a conformer that the learned potential OrbMol chose. The DFT code's cutoffs are the middle of a smooth edge, and its single points have its search for lower electronic states. The slab's runs have no spin, and that with the adsorbate was tested for a magnetic state.", "slab": "The sheet has the bulk crystal's lattice, and one atom is held so that it can't drift. Its cell has 32 S and 16 Mo, and one adsorbate on one side, which is 0.72 per nm².", "search": "The learned potential PET-MAD with D3 and another learned potential proposed poses from 240 starts and 48 further moves. DFT took a few steps in 10 trials, and went on to relax 4. The search was for the whole molecule, and didn't look for its reactions, whose products may lie much lower. Starts were put in contact, so a barrier may lie between the gas and a structure here.", "known_errors": "Against 9 measured energies of hydrocarbons, N₂ and CO on graphite or graphene, r²SCAN+rVV10 passed our check. It missed them by 0.01 eV on average (3% of their mean), and changes between like cases by 0.02 eV (7%). The other methods' errors in the energies were 6% in rev-vdW-DF2 and 6% in RPBE-D3. None of those adsorbates had Ga, so this case counts as unchecked. In 76 adsorptions of molecules on silicon and, less often, its oxide and nitride, mostly weak ones, the mean differences from our values corrected to CCSD(T) were 8% (0.05 eV) for r²SCAN+rVV10, 10% for rev-vdW-DF2, 12% for ωB97M-V, 15% for RPBE-D3 and 17% for HSE06-D3. In 70 random cases, two searches that were at least as thorough as this one differed by over 0.05 eV in five (by up to 1.2 eV, or about 50%), and in a sixth only one of them found a minimum with the molecule whole. So a lower structure is missed in a few per cent or more. In 25 cases, 1.3 to 2 times the area moved the energy by 0.02 eV on average (1%), and 0.19 at most. In 27 cases on nine crystalline faces, a slab half as thick again moved it by 0.01 eV on average (1%) and 0.08 at most, but on rutile TiO₂(110) the thickness moved it by up to 0.3 eV (12%).", "adsorption_energy_eV": {"r²SCAN+rVV10": -0.72, "rev-vdW-DF2": -0.7, "RPBE-D3": -0.8, "HSE06-D3": -1.03, "ωB97M-V": -0.87}, "agreement": "The 5 functionals agree on the sign. They span 0.33 eV, or 46% of r²SCAN+rVV10's value.", "log10_of_the_desorption_rate_per_s": {"about": "Only an estimate, which takes the binding energy for the barrier. Its prefactor of 1e16 per second is assumed, and could be off by two or three powers of ten. Each 0.1 eV of error in the energy is about another, and r²SCAN+rVV10 mostly binds too strongly, so the true rate is probably higher, and may lie outside the range. A reaction may come first.", "150 °C": {"r²SCAN+rVV10": 7, "range_over_the_functionals": [4, 8]}, "300 °C": {"r²SCAN+rVV10": 10, "range_over_the_functionals": [7, 10]}}, "in_r²SCAN+rVV10": {"geometry": {"about": "A bond here is a distance within 0.4 Å of the sum of two covalent radii, or 0.3 Å with H.", "binding": "No atom of it is within bonding distance of the surface, and it has no ordinary hydrogen bond.", "pair_that_comes_nearest_to_a_bond_ang": {"adsorbate Ga to surface S": 3.16}, "height_of_its_lowest_Ga_over_the_outermost_S_ang": 3.17, "largest_move_in_the_slab_but_for_H_ang": {"S": 0.02}, "shortest_distance_to_its_periodic_images_ang": 6.29}, "parts_of_the_energy_eV": {"straining_the_slab": 0.0, "straining_the_adsorbate": 0.02, "between_its_periodic_images_without_the_slab": 0.0, "joining_the_two_in_those_shapes": -0.74}, "rVV10's_term_within_the_whole_eV": -0.52, "bader_charges_e": {"net_on_the_adsorbate's_atoms": -0.02}, "dipole_of_the_free_adsorbate_debye": 0.01, "shift_of_the_vacuum_level_on_adsorption_eV": 0.01, "other_relaxed_structures": [{"binding": "No atom of it is within bonding distance of the surface, and it has no ordinary hydrogen bond.", "energy_from_the_same_zero_eV": -0.69}], "structure": {"about": "In Å, from the slab's nearest atom, with z along the outward normal.", "cell_ang": [[12.693, 0.0, 0.0], [-6.346, 10.992, 0.0], [0.0, 0.0, 24.0]], "adsorbate": ["Ga 3.16 0.00 3.18", "C 0.32 -0.83 3.37", "C 1.23 0.40 3.30", "H -0.74 -0.56 3.38", "H 0.47 -1.50 2.53", "H 0.51 -1.41 4.27", "H 1.09 1.03 4.18", "H 0.95 1.04 2.45", "C 5.29 -2.05 3.38", "C 3.78 -1.88 3.29", "H 5.70 -1.59 4.28", "H 5.60 -3.10 3.39", "H 5.80 -1.58 2.53", "H 3.36 -2.43 2.45", "H 3.29 -2.31 4.18", "C 3.87 2.87 3.37", "C 4.47 1.47 3.30", "H 3.21 3.07 2.52", "H 3.26 2.99 4.27", "H 4.63 3.65 3.38", "H 5.09 1.27 4.18", "H 5.17 1.38 2.45"], "nearest_atoms_of_the_slab": ["S 0.00 0.00 0.00", "S 4.77 2.76 0.00", "S 4.77 -2.76 0.00", "S 1.59 2.75 0.01", "S 1.59 -2.75 0.01", "S 6.36 0.00 0.01", "S 3.18 0.00 0.02", "S -1.58 -2.75 0.01", "S 3.18 5.49 0.01", "S 7.94 -2.75 0.01"]}}, "orbital_levels_from_the_vacuum_eV": {"about": "A thin slab's edges differ from a thick crystal's, and may be those of either face. An empty level within 1.2 eV of the vacuum is left out.", "r²SCAN+rVV10": {"clean_slab_over_the_whole_zone": {"highest_filled": -6.16, "lowest_empty": -4.4}, "free_adsorbate": {"highest_filled": -5.84}, "clean_slab_on_the_mesh": {"highest_filled": -6.19, "lowest_empty": -4.34}, "with_the_adsorbate_on_the_mesh": {"highest_filled": -5.83, "lowest_empty": -4.34, "shares_of_those_on_the_adsorbate": [0.99, 0.0]}}, "HSE06": {"clean_slab_over_the_whole_zone": {"highest_filled": -6.38, "lowest_empty": -4.23}, "free_adsorbate": {"highest_filled": -6.43}, "clean_slab_on_the_mesh": {"highest_filled": -6.44, "lowest_empty": -4.16}, "with_the_adsorbate_on_the_mesh": {"highest_filled": -6.37, "lowest_empty": -4.2, "shares_of_those_on_the_adsorbate": [0.93, 0.0]}}}, "runs_below": "They are those on the slab with its adsorbate, and any that ran out of memory. The references' had like inputs, and are left out with their warnings. The first steps were stopped after six on purpose, which the DFT code can call a failure.", "run_times": ["relaxations with a learned potential, and not DFT (70 atoms): 31 s on one shared H100.", "search for poses with the learned potential PET-MAD-S 1.6.0 and D3 (70 atoms): 1,010 s on 16 vCPUs (AMD EPYC).", "r²SCAN+rVV10 first steps from several poses in the DFT code, 3 runs (70 atoms): 318 to 648 s each on 8 vCPUs (AMD EPYC).", "r²SCAN+rVV10 relaxation, 3 runs (70 atoms): 66 to 219 s each on 8 vCPUs (AMD EPYC).", "r²SCAN+rVV10 single point, 2 runs (70 atoms): 762 to 864 s each on 8 vCPUs (AMD EPYC).", "rev-vdW-DF2 and RPBE single points (70 atoms): 87 s on 8 vCPUs (AMD EPYC).", "HSE06 single point (70 atoms): 27 s on one H200.", "ωB97M-V single point (70 atoms): 45 s on one H200."]}